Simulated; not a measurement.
{"formula": "MgRu2Si", "space_group": "Cmcm", "property": "Mössbauer parameters", "of": {"nucleus": "99Ru"}, "method": {"name": "r²SCAN", "program": "dft", "known_error": "In our tests its isomer shifts missed 11 measured ones by 0.06 mm/s on average, of a range of 1.9."}, "notes": ["The parameters are for atoms at rest. Velocities are for the γ ray of 89.4 keV. The coupling is eQVzz, for the excited level's tabulated quadrupole moment Q of +231 mb (Stone, IAEA, INDC(NDS)-0833, 2021).", "The isomer shift is against Ru metal, from the density at the nucleus by a straight line that is fitted to the measured shifts of 11 sites. Four of those are complex ions, which we calculated in salts of our own choice. We haven't compared this nucleus's calculated couplings with measured ones."], "caution": "The crystal's structure or ground state is in some doubt; see the notes after the results.", "values": {"sites": {"Ru": {"isomer_shift_mm_per_s": -0.37, "quadrupole_coupling_mm_per_s": 0.09, "Vzz_1e21_V_per_m2": 1.19, "asymmetry": 0.23, "Vzz_axis": "along a"}}}, "structure": {"cell": {"a": 2.997, "b": 10.78, "c": 7.018}, "sites": [["Mg", "4c", 0, 0.025, 0.25], ["Ru", "8f", 0, 0.3602, 0.0223], ["Si", "4c", 0, 0.7689, 0.25]], "relaxed_in": "r²SCAN", "starting_structure": "a calculated one from the Open Quantum Materials Database"}, "ground_state": {"method": "r²SCAN", "program": "dft", "energy_above_hull_meV_per_atom": 21, "magnetic_order": "none"}, "notes_on_the_results": {"notes": ["By Löwdin's projections, Ru's d orbitals hold 7.68 electrons, and dxy + dx²−y² − (dxz + dyz)/2 − dz² is +0.11, with z along the axis of Vzz. These counts move charge from anions to cations, so they compare only between sites with like neighbours, and to about 0.03 electron. A positive imbalance makes Vzz more positive, but uneven p orbitals, which aren't counted, often outweigh it.", "The remaining notes are on the crystal's structure and ground state.", "Learned potentials relaxed some other structures of this formula and put them higher, and DFT didn't calculate them, so one may still be lower."]}, "run_times": {"this_property": ["r²SCAN single point with electric field gradients, 2 runs (8 atoms): 13 s (1,764 k-points) and 21 s (3,402 k-points) on 16 vCPUs (AMD EPYC).", "r²SCAN single point (8 atoms, 864 k-points): 26 s on 4 vCPUs (AMD EPYC).", "Together these used 11 vCPU-minutes."]}}